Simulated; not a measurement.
{"material": "amorphous Ca₇₀Mg₂₀La₁₀", "nominal_atomic_percent": {"Ca": 70.0, "La": 10.0, "Mg": 20.0}, "how_its_cells_were_made": "The learned potential PET-MAD-S 1.6 cooled 6 melts of about 100 atoms (starting temperature 1600 to 2000 K) at 18 to 22 K/ps, with its pressure corrected to DFT's, to 45% of their starting temperature, and then to 300 K in a few ps. VASP, in r²SCAN at one k-point, without spin, then relaxed each glass's atoms and volume at 0 K. So fast a quench leaves more disorder than a real glass has, and the composition may really crystallise or unmix.", "cells": 6, "density": {"method": "The volume that VASP's r²SCAN gave after the learned potential's quench.", "known_error": "Against 31 measured amorphous metals it was 3% high on average, and its root-mean-square error in a change was 9%.", "g_per_cm3": 2.01}, "resistivity": {"method": "Calculated by the Kubo–Greenwood formula, in r²SCAN without spin, by our plane-wave PAW DFT code, at 500 eV on a shifted 3×3×3 mesh. The formula's delta function is broadened to a half-width of 0.1 eV at 1/e of its height. The cells' conductivities are averaged over the axes and then over the cells. The structure is VASP's relaxed one, with no thermal motion, so the temperature enters only by the Fermi function. Spin–orbit coupling, localisation beyond the cell, and a real sample's impurities, voids and surfaces are left out.", "known_error": "It narrowly missed our bar on 93 measured amorphous metals with under 40% of Mn, Fe and Co. It was about 10% low on average, and the root-mean-square error of the logarithm was 26% (32% among films), against 53% for one constant. By a split made afterwards, the 71 that are based on transition metals give 21% against 28%, with 83% of clearly different pairs in the right order, where our bar is 85%. All ten that measure over 300 µΩ cm came out at 0.4 to 0.7 of that. Only one of the 93 held nitrogen, and none was a boride or phosphide of an early transition metal.", "numerical_tests": "In tests on other cells, a 4×4×4 mesh moved seven resistivities by −2 to +7%. In PBEsol, 200 atoms moved three glasses' by about 1%, and raised a better conductor's by 19%. Our own sum on VASP's matrix elements agreed within 3% in three cells, in r²SCAN and PBEsol.", "cautions": ["Some of these results are doubtful; see the notes after them."], "at_300_k_microohm_cm": 110.0, "its_standard_error_over_the_cells": 2.0, "by_cell_microohm_cm": {"1": 107.0, "2": 118.0, "3": 107.0, "4": 113.0, "5": 104.0, "6": 115.0}, "at_other_broadenings_microohm_cm": {"0.05 eV": 111.0, "0.2 eV": 117.0, "0.4 eV": 143.0}, "notes_on_the_results": {"cautions": ["In cells 2, 3 and 6, the program found no broadening at which the conductivity is level at 300 K.", "Among the checked alloys that were calculated at 100 to 200 µΩ cm, one constant did as well as this method (22%), so a small difference from another such alloy may not be real."]}}, "thermal_conductivity": {"method": "The electrons' part is from the same Kubo–Greenwood sums, in r²SCAN without spin, by our plane-wave PAW DFT code. The vibrations' part is by the harmonic theory of Allen and Feldman, in r²SCAN without spin, by our plane-wave PAW DFT code. That relaxed the atoms of cells 1 and 2 again, and found the force constants by perturbation theory, at 500 eV and Γ with the levels smeared by 0.2 eV. They were interpolated to 4×4×4 wavevectors, and the theory's delta function was given a standard deviation of 0.38 to 0.39 meV. The structure is frozen at every temperature. Anharmonicity and the long free paths of sound waves are left out.", "known_error": "It failed our check on 17 totals from laboratories, with a root-mean-square error of the logarithm of 44%, against 42% for a guess from one resistivity for all. Without one paper's three Fe–Sn films, whose values are indirect, those are 27 and 39%. By a split made afterwards, the seven non-magnetic ones, all bulk glasses of Zr or Pd, give 9 and 15%, but are too few to judge by. The electrons' part has the resistivity's error. In five non-magnetic glasses the vibrations' part was 0.4 to 0.8 of what the measured total leaves after the Wiedemann–Franz law. Only room temperature was compared.", "cautions": ["Some of these results are doubtful; see the notes after them."], "total_at_300_k_w_per_m_k": 7.01, "electrons_part_at_300_k_w_per_m_k": 6.67, "their_lorenz_number_v2_per_k2": 2.45e-08, "vibrations_part_at_300_k_w_per_m_k": 0.35, "total_by_temperature_w_per_m_k": {"100 K": 2.51, "150 K": 3.65, "200 K": 4.78, "250 K": 5.9, "300 K": 7.01, "400 K": 9.23, "500 K": 11.4, "600 K": 13.6}, "notes_on_the_results": {"cautions": ["In cells 1 and 2, some interpolated modes away from Γ are imaginary, and are left out."]}}, "thermopower": {"method": "The same Kubo–Greenwood sums, in r²SCAN without spin, by our plane-wave PAW DFT code.", "known_error": "It isn't converged in the mesh or the broadening, and halving or doubling that flipped its sign in about a third of 270 alloys. In three papers' nine glasses, eight of them based on Ca or Ga, its sign was right, and its root-mean-square error was 4 µV/K, against 6 for guessing zero. It didn't follow their changes with composition.", "at_300_k_microvolt_per_k": 2.5, "its_standard_error_over_the_cells": 0.9, "at_other_broadenings_microvolt_per_k": {"0.05 eV": 1.8, "0.2 eV": 1.8}}, "density_of_states": {"method": "Our sums over the same levels, in r²SCAN without spin, by our plane-wave PAW DFT code, each broadened by exp(−x²/s²) with s = 0.15 eV, and counting both spins.", "known_error": "It wasn't checked against measurements. A measured Sommerfeld coefficient is larger than the bare one, by the electrons' coupling to vibrations and spins.", "at_the_fermi_level_per_ev_and_atom": 1.1, "bare_sommerfeld_coefficient_mj_per_k2_and_mole_of_atoms": 2.6, "by_depth_below_the_fermi_level_per_ev_and_atom": {"0.5 eV": 0.86, "1 eV": 0.69, "1.5 eV": 0.55, "2 eV": 0.43, "2.5 eV": 0.34, "3 eV": 0.28, "3.5 eV": 0.22, "4 eV": 0.16, "4.5 eV": 0.12, "5 eV": 0.02, "5.5 eV": 0.0, "6 eV": 0.0, "6.5 eV": 0.0, "7 eV": 0.0, "7.5 eV": 0.0, "8 eV": 0.0}}, "thermodynamics": {"method": "Our harmonic sums over the modes of cells 1 and 2, in r²SCAN without spin, by our plane-wave PAW DFT code, at constant volume and with no part for electrons or spins.", "known_error": "They weren't checked against measurements. They leave out anharmonicity, expansion, the glass transition and the configurational entropy.", "heat_capacity_j_per_g_k": {"100 K": 0.416, "150 K": 0.474, "200 K": 0.498, "250 K": 0.509, "300 K": 0.516, "400 K": 0.523, "500 K": 0.526, "600 K": 0.528}, "vibrational_entropy_at_300_k_j_per_k_and_mole_of_atoms": 42.8, "zero_point_energy_mev_per_atom": 21.6}, "run_times": ["r²SCAN ground state and Kubo–Greenwood sums in our DFT code, 6 runs (100 atoms): 742 to 949 s each on 16 vCPUs (AMD EPYC).", "r²SCAN relaxation, perturbation theory and Allen–Feldman sums in our DFT code, 2 runs (100 atoms): 5,528 to 5,961 s each on 16 vCPUs (AMD EPYC)."]}